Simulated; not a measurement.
{"formula": "Y6RhSe3S2", "space_group": "C2/m", "property": "plasma frequency and Fermi velocity", "method": {"name": "r²SCAN", "program": "The DFT code and BoltzTraP2 26.3.1", "known_error": "In our tests on 28 metals, its plasma frequencies missed the measured ones by 13% in the median and were mostly too high, most of all in the magnets Fe and FeSn, at 1.7 and 2.6 times the measured."}, "notes": ["BoltzTraP2 interpolated the bands from 4521 irreducible k-points. The sums over the Fermi surface are at 300 K, without spin–orbit coupling. The plasma frequency is Drude's, unscreened. All electrons are taken to have one mean free path λ, which isn't calculated. Correlations that make electrons heavier are left out."], "values": {"plasma_frequency_eV": 2.77, "rms_fermi_velocity_1e5_m_per_s": 4.12, "resistivity_times_mean_free_path_1e-16_ohm_m2": 28.0, "lowest_plasma_frequency_eV": 2.2, "highest_plasma_frequency_eV": 3.38, "resistivity_times_mean_free_path_along_best_axis_1e-16_ohm_m2": 20.2, "resistivity_times_mean_free_path_along_worst_axis_1e-16_ohm_m2": 40.0}, "structure": {"cell": {"a": 17.734, "b": 3.965, "c": 8.14, "beta": 103.81}, "sites": [["Y", "4i", 0.162, 0, 0.092], ["Y", "4i", 0.1698, 0, 0.5712], ["Y", "4i", 0.4974, 0, 0.7696], ["Rh", "2a", 0, 0, 0], ["Se", "2c", 0, 0, 0.5], ["Se", "4i", 0.3299, 0, 0.1701], ["S", "4i", 0.3308, 0, 0.6631]], "relaxed_in": "r²SCAN", "starting_structure": "a calculated one from the Alexandria database"}, "ground_state": {"method": "r²SCAN", "program": "dft", "energy_above_hull_meV_per_atom": 9, "magnetic_order": "none"}, "notes_on_the_results": {"notes": ["The plasma frequency is 3.38 eV along b, 2.61 along c and 2.20 normal to the bc plane, with a root mean square of 2.77. On their own k-mesh, these sums have 0.40 states per eV and atom at the Fermi level.", "The resistivity times λ is 20.2 × 10⁻¹⁶ Ω m² along b, 30.5 along c and 40.0 normal to the bc plane, with a harmonic mean of 28.0."]}, "run_times": {"this_property": ["r²SCAN single point with band energies, 11 runs (12 atoms, 160 k-points): from 13 s (bands at 86 k-points) to 55 s (bands at 1,507 k-points) on 16 vCPUs (AMD EPYC), summing to 5.9 min.", "BoltzTraP2, band interpolation and Boltzmann transport, 4 runs (12 atoms, 5 bands): from 3 s (86 irreducible k-points) to 12 s (1,513 irreducible k-points) on 4 vCPUs (AMD EPYC), summing to 21 s.", "BoltzTraP2, band interpolation and Boltzmann transport (12 atoms, 5 bands, 4,521 irreducible k-points): 56 s on 32 vCPUs (AMD EPYC).", "Together these used 2.1 vCPU-hours."]}}